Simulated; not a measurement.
{"formula": "Tl3V2Cl9", "space_group": "Cm", "property": "magnetic ground state among collinear orders", "method": {"name": "r²SCAN+U+rVV10 (U = 1 eV on V)", "program": "dft", "known_error": "On oxides and halides with a U in our tests, it told rightly whether a magnet has a net moment or is an antiferromagnet in 158 of 184, missed measured ordered moments by 0.3 μB on average, and gave an order to 10 of 11 that really have none. Its competing phases and elements may have used any of our builds. Put on one zero, their energies agreed within 0.13 meV per atom in nine of ten, but about one magnetic run in fifty ended in another state."}, "notes": ["The moments are spins alone, and a site's is that within a sphere whose radius is about 0.4 of its atom's shortest bond.", "A label such as V4 counts that element's sites, in the structure's order.", "The values with spin–orbit coupling rest on a further run, with no atom moved and the spins started along c. All the others leave it out.", "In our tests on five chlorides and bromides, the gap in r²SCAN with a U was up to 1.5 eV too narrow.", "With a U, an order of the d orbitals can distort a crystal far more than it really does."], "caution": "Some of these results are doubtful; see the notes after them.", "values": {"magnetic_order": "ferrimagnetic", "kind_of_order_is_decided_in_this_method": false, "net_moment_μB_per_formula_unit": 2.0, "magnetisation_T": 0.066, "site_moments_μB": {"V4": 1.69, "V1": 1.7, "V2": 1.7, "V3": -1.69}, "with_spin_orbit": {"sizes_of_spin_moments_μB": {"V": 1.69}, "net_spin_moment_μB_per_formula_unit": 2.0}, "without_it_on_the_same_k_points": {"sizes_of_spin_moments_μB": {"V": 1.69}, "net_spin_moment_μB_per_formula_unit": 2.0}, "list_of_orders": [{"order": "spins opposed in all of the V–V pairs at 3.18 Å, half at 6.73 Å, all at 6.82 Å and half at 6.86 Å", "energy_meV_per_magnetic_atom": -1.9}, {"order": "spins opposed in all of the V–V pairs at 3.18 Å, none at 6.73 Å, all at 6.82 Å and all at 6.86 Å", "energy_meV_per_magnetic_atom": -1.7}, {"order": "spins opposed in all of the V–V pairs at 3.18 Å, all at 6.73 Å, none at 6.82 Å and all at 6.86 Å", "energy_meV_per_magnetic_atom": -1.6}, {"order": "spins opposed in all of the V–V pairs at 3.18 Å, half at 6.73 Å, none at 6.82 Å and half at 6.86 Å", "energy_meV_per_magnetic_atom": -1.6}, {"order": "the ground state's order (spins opposed in half of the V–V pairs at 3.18 Å, half at 6.73 Å, half at 6.82 Å and none at 6.86 Å)", "energy_meV_per_magnetic_atom": -0.7}, {"order": "parallel spins", "energy_meV_per_magnetic_atom": 0}]}, "structure": {"cell": {"a": 11.916, "b": 6.862, "c": 17.297, "beta": 90.09}, "sites": [["Tl", "2a", 0, 0, 0], ["Tl", "2a", 0.0006, 0, 0.6321], ["Tl", "2a", 0.3298, 0, 0.3159], ["Tl", "2a", 0.3355, 0, 0.8201], ["Tl", "2a", 0.6655, 0, 0.1317], ["Tl", "2a", 0.6677, 0, 0.4998], ["V", "2a", 0.6673, 0, 0.7228], ["V", "2a", 0.6686, 0, 0.9064], ["V", "2a", 0.9971, 0, 0.2251], ["V", "2a", 0.9981, 0, 0.4065], ["Cl", "2a", 0.162, 0, 0.1539], ["Cl", "2a", 0.1637, 0, 0.4771], ["Cl", "2a", 0.5025, 0, 0.6538], ["Cl", "2a", 0.5039, 0, 0.9783], ["Cl", "2a", 0.8266, 0, 0.8152], ["Cl", "2a", 0.8385, 0, 0.316], ["Cl", "4b", 0.0763, 0.241, 0.3157], ["Cl", "4b", 0.0895, 0.2607, 0.8161], ["Cl", "4b", 0.2486, 0.2542, 0.6518], ["Cl", "4b", 0.2486, 0.2552, 0.9797], ["Cl", "4b", 0.4173, 0.2553, 0.152], ["Cl", "4b", 0.4189, 0.2552, 0.4797]], "relaxed_in": "r²SCAN+U+rVV10 (U = 1 eV on V)", "starting_structure": "a guess, made by putting other elements into another crystal's structure, and relaxing or resizing it with learned potentials"}, "ground_state": {"method": "r²SCAN+U+rVV10", "program": "dft", "energy_above_hull_meV_per_atom": 0}, "notes_on_the_results": {"notes": ["By their coarse meshes of k-points, the list's energies can be several meV off.", "The crystal's structure is within 0.1 Å of space group Cmcm.", "The crystal's relaxation began in space group P6_3/mmc with 28 atoms in the primitive cell, and didn't keep that symmetry.", "The magnetic order is undecided, since the lowest states are too close to rank with confidence. One of them has opposed spins and no net moment, and the values are for another. Spins are opposed in all of the V3–V4 pairs at 3.14 Å and in none of the V1–V2 pairs at 3.18 Å.", "No state is clearly lower than this one, of those found from 14 collinear starts. The list's distances and energies, per V, are from rougher runs with fewer k-points, on the structure relaxed from parallel spins. With the two compared states relaxed and with the full k-points, this state lies 5.2 meV per V below parallel spins. The order that is lowest in the list has no final run to set against this one, so the pattern of the opposed spins is in doubt. The gap depends on the order: in r²SCAN+U+rVV10 and on the same k-points, another state, with opposed spins and no net moment, has a gap that is 0.17 eV wider. In the rougher runs, an opposed order at −1.6 meV per V has a gap in r²SCAN+U+rVV10 that is 0.30 eV wider than parallel spins'. The list leaves out further states, from −1.4 up.", "The electrons with a U may settle in several states, and this is the lowest that a search found in this cell. The orbitals with a U have less symmetry than the starting structure, and the atoms were free to follow. A run that starts from free atoms' orbitals, with high parallel spins, ends instead in another insulating state. That lies 4 meV per atom above the lowest state that a search of the orbitals finds, with both on a starting guess that a learned potential had relaxed and DFT hadn't."]}}